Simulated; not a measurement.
{"material": "amorphous SiO₂/largely crystalline HfO₂ with an oxide layer of 75% W and 25% Nb", "family": "dipole layers between amorphous silica and largely crystalline hafnia", "design": {"dopant": "W", "codopant": "Nb", "share": 25}, "added_cations_1e14_per_cm2": {"Nb": 1.81, "W": 5.44}, "method": "Learned potentials made this structure. NEP89 quenched the two films, and PET-MAD relaxed them, and then, with every mass set to 25 u, melted the middle of the stack at 5000 K, held it at 3200 K for 4.5 ps, cooled it to 1400 K in 9 ps and then to 100 K, and relaxed it. r²SCAN at 500 eV (PAW, Γ point, dipole correction) then relaxed it for up to 12 steps, towards 0.12 eV/Å. Atoms tagged 0 stayed where the potentials put them, and those tagged 2 moved as one body. The undoped stacks' and crystalline oxides' values were calculated beforehand in the DFT code, with the same PAW files. A threshold shift is the vacuum step of a blank, which is the same stack with a layer of HfO₂, less this stack's.", "check_against_measurements": "This method missed its check: for six elements, differences between mean shifts were 0.32 V off, where 0.25 was allowed and predicting no change gives 0.44. That supports a large change's direction, and not its size. The other quantities are unchecked. No measured shift was compared for Nb. No measured shift was compared for W.", "limits": "There is no silicon channel, gate metal or fixed charge, and the layer was put at the interface by hand. The potentials have no explicit long-range electrostatics. PET-MAD's energies favour large dipoles more than r²SCAN's do, so it probably exaggerates differences between layers. The slab's free faces can set its gap. The melt's height is fixed by an assumed volume for each oxide, which the added thickness mostly repeats.", "note": "This is one small glass. Its step scatters from glass to glass by 0.6 to 1.2 V, depending on the layer, so only the mean of many is a prediction. A state's shares are as the DFT code divides it among the atoms, and another division would give other shares.", "zero_of_the_shifts": "The blank only adds HfO₂ to HfO₂, which should shift nothing, yet its vacuum step lies 0.26 ± 0.05 V from that of the stack with no layer, for an unknown cause. So the zero of these shifts is unsure by about that much, and those from the blank were mostly more negative than the measured ones. This layer's mean shift is negative from the blank and positive from the stack with no layer, so the calculation doesn't show which way it moves a threshold.", "threshold_shift_of_all_cells_V": {"mean": -0.154, "standard_error": 0.077, "cells": 127, "mean_from_the_stack_with_no_layer": 0.11}, "r2SCAN": {"vacuum_step_hafnia_less_silica_eV": -1.599, "slab_gap_eV": 2.826, "highest_filled_state_shares": {"Si": 0.01, "O": 0.96, "Hf": 0.01, "W": 0.0, "Nb": 0.03}, "lowest_empty_state_shares": {"Si": 0.01, "O": 0.39, "Hf": 0.01, "W": 0.54, "Nb": 0.05}, "threshold_shift_V": 0.978, "largest_force_left_eV_per_angstrom": 0.28, "dopants": {"Nb": {"effective_coordination_number": 4.26, "oxygen_bond_angstrom": 1.876, "share_of_its_oxygens_on_Si": 0.25, "share_of_its_oxygens_on_Hf": 0.38}, "W": {"effective_coordination_number": 4.66, "oxygen_bond_angstrom": 1.843, "share_of_its_oxygens_on_Si": 0.34, "share_of_its_oxygens_on_Hf": 0.45}}, "Si_O_Si_bridges": 41, "oxygens_on_one_Si": 14, "O_O_bonds": 0}, "structure_from_the_learned_potentials": {"cell_angstrom": [10.5, 10.5, 31.0], "elements": "Si O O Si Si O O O O Si O O O Si O Si O Si O O O O Si O Si Si Si Si O O Si O O O Si Si Si Si O O O O Si O O O Si O O O O O O O O Si O O O O O O O O O Si O Si O Si O Si O O O Hf O O Hf O Hf Hf Hf O O Hf Hf O Hf O O O Hf O Hf O O O O O Hf Hf O O Hf O Hf O O O O O O Hf Hf O O Hf O O O O O Hf O Hf O O O Hf O Hf O O O Hf Hf O O Hf O O O O O W O O O O O Nb O O O W O O O W O O O W O O O O W O O O O Nb W", "tags": "0111101011101010110111000111001100110100100001010011111111011110001000012122112121212112222112111121222122111121111221221211222222122112121121211111111111111111111111111111111", "positions_angstrom": [[6.169, 8.598, 8.658], [9.138, 0.241, 14.479], [9.225, 4.811, 11.772], [10.197, 9.914, 10.905], [9.115, 7.428, 17.818], [3.147, 6.063, 6.899], [2.857, 6.082, 11.38], [7.966, 6.501, 6.155], [5.453, 8.079, 9.974], [9.35, 6.407, 11.98], [1.255, 4.526, 13.705], [3.481, 0.656, 8.318], [7.916, 7.381, 16.692], [1.668, 5.991, 7.589], [6.428, 9.023, 12.256], [1.436, 3.488, 6.29], [8.086, 4.901, 15.827], [0.703, 3.011, 13.593], [7.749, 8.847, 8.849], [5.761, 3.712, 15.54], [5.099, 1.428, 10.298], [1.234, 10.023, 11.338], [9.06, 3.06, 6.635], [9.16, 4.525, 7.28], [2.323, 1.757, 8.506], [10.241, 3.819, 11.028], [4.091, 5.382, 12.13], [1.493, 6.118, 10.572], [2.502, 4.258, 5.276], [5.231, 5.897, 5.499], [8.842, 7.882, 9.529], [0.349, 2.709, 12.033], [0.892, 1.212, 9.028], [1.892, 6.64, 9.069], [5.186, 8.184, 11.556], [9.244, 1.626, 15.275], [6.396, 6.218, 6.643], [2.672, 10.182, 12.057], [6.425, 4.864, 7.58], [9.197, 1.808, 7.669], [7.567, 8.655, 14.585], [5.918, 7.503, 7.498], [6.14, 3.351, 7.003], [2.119, 2.193, 6.954], [5.834, 2.175, 8.072], [2.939, 2.788, 9.607], [3.899, 4.96, 5.926], [3.803, 9.071, 11.653], [10.445, 3.09, 5.695], [4.702, 3.563, 6.254], [8.923, 6.65, 13.533], [3.105, 1.258, 11.781], [0.956, 4.625, 10.374], [9.488, 3.131, 9.801], [5.178, 6.608, 12.03], [3.891, 2.384, 10.879], [4.316, 3.839, 11.532], [9.348, 0.645, 10.263], [7.493, 2.953, 6.12], [4.192, 7.528, 17.016], [0.374, 6.848, 11.53], [10.162, 8.761, 9.785], [2.739, 10.178, 18.074], [9.209, 6.753, 8.486], [0.376, 6.528, 6.668], [5.028, 0.92, 8.737], [9.237, 9.474, 12.18], [9.854, 1.72, 9.151], [5.696, 10.062, 8.237], [9.309, 6.097, 7.038], [1.32, 4.409, 7.649], [2.445, 5.209, 14.618], [7.364, 10.149, 23.906], [0.508, 8.885, 20.146], [2.11, 2.413, 25.671], [5.614, 3.785, 24.196], [6.028, 4.839, 18.501], [10.307, 1.015, 19.253], [3.866, 6.368, 25.299], [2.004, 6.349, 21.511], [2.114, 3.783, 24.198], [2.238, 9.925, 20.064], [9.113, 9.035, 24.199], [10.494, 7.023, 17.025], [5.616, 5.223, 25.722], [7.474, 1.916, 21.618], [6.993, 3.547, 17.221], [7.362, 7.623, 23.714], [0.366, 6.37, 25.299], [0.361, 7.622, 23.714], [9.114, 7.664, 25.672], [5.631, 0.949, 21.844], [9.062, 9.896, 20.077], [5.615, 10.473, 25.721], [3.799, 2.166, 21.602], [2.17, 8.88, 22.095], [9.383, 6.259, 21.448], [7.341, 8.599, 20.126], [2.111, 7.663, 25.674], [3.293, 1.648, 16.323], [2.113, 9.034, 24.2], [7.365, 6.37, 25.298], [3.858, 7.622, 23.715], [4.448, 10.028, 15.376], [0.364, 1.12, 25.296], [0.364, 10.147, 23.908], [0.375, 2.349, 21.6], [5.383, 3.608, 22.014], [0.05, 3.574, 19.975], [10.119, 1.63, 16.649], [0.36, 2.371, 23.712], [8.859, 6.207, 18.859], [9.803, 2.838, 14.376], [8.796, 4.694, 20.177], [0.456, 7.5, 21.638], [9.114, 10.473, 25.722], [3.857, 2.371, 23.713], [7.557, 7.419, 21.653], [0.365, 4.899, 23.909], [2.114, 10.472, 25.723], [1.902, 1.019, 21.263], [5.611, 2.414, 25.667], [2.151, 3.376, 22.117], [3.65, 7.43, 21.65], [2.116, 5.222, 25.724], [3.864, 1.12, 25.297], [9.111, 2.414, 25.668], [3.864, 4.898, 23.908], [5.611, 7.664, 25.67], [9.114, 3.785, 24.196], [8.74, 3.306, 18.244], [7.364, 1.121, 25.295], [3.863, 10.147, 23.909], [9.311, 0.981, 21.649], [9.05, 3.535, 22.056], [5.613, 9.035, 24.198], [5.707, 9.922, 20.326], [7.359, 2.374, 23.712], [7.172, 3.325, 20.21], [3.83, 1.804, 18.239], [9.115, 5.223, 25.722], [9.117, 8.79, 22.017], [7.365, 4.9, 23.906], [5.641, 8.499, 22.03], [2.492, 10.053, 13.649], [6.343, 2.637, 14.24], [7.396, 0.591, 20.036], [9.175, 8.941, 18.323], [5.543, 9.845, 18.279], [4.659, 2.05, 13.754], [6.17, 6.39, 14.642], [3.353, 0.978, 14.638], [7.704, 2.124, 15.643], [1.821, 6.582, 15.245], [1.781, 2.01, 14.189], [5.541, 4.529, 20.222], [4.142, 3.288, 19.829], [2.252, 6.16, 18.422], [6.907, 3.7, 13.05], [7.795, 6.491, 15.076], [8.368, 7.178, 10.925], [3.846, 8.704, 20.124], [2.613, 4.492, 16.072], [1.401, 5.761, 16.999], [5.679, 2.224, 17.791], [6.901, 0.87, 13.474], [0.372, 4.312, 17.361], [6.997, 5.618, 20.978], [7.813, 9.812, 13.332], [1.854, 2.462, 18.365], [4.004, 0.773, 20.005], [4.553, 5.943, 20.615], [3.761, 5.203, 13.699], [4.221, 9.241, 17.116], [0.056, 2.528, 18.241]]}, "structure_after_r2SCAN": {"cell_angstrom": [10.5, 10.5, 31.0], "elements": "Si O O Si Si O O O O Si O O O Si O Si O Si O O O O Si O Si Si Si Si O O Si O O O Si Si Si Si O O O O Si O O O Si O O O O O O O O Si O O O O O O O O O Si O Si O Si O Si O O O Hf O O Hf O Hf Hf Hf O O Hf Hf O Hf O O O Hf O Hf O O O O O Hf Hf O O Hf O Hf O O O O O O Hf Hf O O Hf O O O O O Hf O Hf O O O Hf O Hf O O O Hf Hf O O Hf O O O O O W O O O O O Nb O O O W O O O W O O O W O O O O W O O O O Nb W", "tags": "0111101011101010110111000111001100110100100001010011111111011110001000012122112121212112222112111121222122111121111221221211222222122112121121211111111111111111111111111111111", "positions_angstrom": [[6.169, 8.598, 8.658], [9.148, 0.356, 14.516], [9.245, 4.808, 11.793], [10.221, 9.936, 10.916], [9.03, 7.311, 17.962], [3.147, 6.063, 6.899], [2.876, 6.151, 11.403], [7.966, 6.501, 6.155], [5.484, 8.116, 10.011], [9.363, 6.406, 11.994], [1.28, 4.545, 13.755], [3.481, 0.656, 8.318], [7.892, 7.411, 16.775], [1.668, 5.991, 7.589], [6.485, 9.047, 12.315], [1.436, 3.488, 6.29], [8.133, 4.963, 15.891], [0.698, 3.038, 13.703], [7.749, 8.847, 8.849], [5.761, 3.808, 15.636], [5.085, 1.459, 10.294], [1.273, 10.059, 11.31], [9.06, 3.06, 6.635], [9.16, 4.525, 7.28], [2.323, 1.757, 8.506], [10.282, 3.803, 11.087], [4.089, 5.441, 12.18], [1.514, 6.123, 10.587], [2.502, 4.258, 5.276], [5.231, 5.897, 5.499], [8.844, 7.884, 9.537], [0.343, 2.707, 12.144], [0.892, 1.212, 9.028], [1.892, 6.64, 9.069], [5.224, 8.241, 11.598], [9.231, 1.711, 15.381], [6.396, 6.218, 6.643], [2.694, 10.258, 12.071], [6.425, 4.864, 7.58], [9.197, 1.808, 7.669], [7.694, 8.689, 14.644], [5.918, 7.503, 7.498], [6.14, 3.351, 7.003], [2.119, 2.193, 6.954], [5.834, 2.175, 8.072], [2.944, 2.806, 9.592], [3.899, 4.96, 5.926], [3.864, 9.167, 11.703], [10.445, 3.09, 5.695], [4.702, 3.563, 6.254], [8.955, 6.651, 13.555], [3.11, 1.335, 11.815], [1.017, 4.605, 10.456], [9.555, 3.13, 9.832], [5.183, 6.668, 12.087], [3.89, 2.435, 10.882], [4.288, 3.884, 11.574], [9.348, 0.644, 10.258], [7.493, 2.953, 6.12], [4.402, 7.561, 17.506], [0.382, 6.849, 11.534], [10.158, 8.766, 9.814], [2.381, 9.775, 18.349], [9.209, 6.753, 8.486], [0.376, 6.528, 6.668], [5.028, 0.92, 8.737], [9.273, 9.556, 12.224], [9.854, 1.72, 9.151], [5.696, 10.062, 8.237], [9.309, 6.097, 7.038], [1.32, 4.409, 7.649], [2.447, 5.224, 14.697], [7.238, 10.093, 24.172], [0.336, 8.919, 20.476], [1.985, 2.358, 25.938], [5.489, 3.729, 24.463], [5.993, 4.871, 18.761], [10.029, 0.92, 19.35], [3.74, 6.312, 25.565], [1.873, 6.35, 21.697], [1.988, 3.728, 24.465], [2.106, 9.874, 20.337], [8.988, 8.979, 24.465], [10.417, 6.884, 17.179], [5.491, 5.167, 25.989], [7.352, 1.89, 21.866], [7.008, 3.703, 17.345], [7.237, 7.567, 23.981], [0.24, 6.314, 25.565], [0.236, 7.566, 23.981], [8.988, 7.609, 25.938], [5.493, 0.897, 22.098], [8.906, 9.839, 20.276], [5.49, 10.417, 25.988], [3.645, 2.176, 21.844], [2.062, 8.841, 22.363], [9.287, 6.269, 21.546], [7.137, 8.572, 20.341], [1.985, 7.607, 25.94], [3.225, 1.354, 16.647], [1.988, 8.978, 24.467], [7.24, 6.314, 25.564], [3.733, 7.566, 23.982], [4.112, 9.751, 15.527], [0.238, 1.065, 25.563], [0.238, 10.092, 24.175], [0.241, 2.325, 21.874], [5.3, 3.556, 22.268], [-0.07, 3.453, 20.175], [10.099, 1.624, 16.752], [0.234, 2.316, 23.979], [8.687, 6.059, 18.94], [9.801, 2.939, 14.508], [8.721, 4.646, 20.369], [0.324, 7.492, 21.901], [8.988, 10.417, 25.989], [3.732, 2.316, 23.979], [7.397, 7.412, 21.889], [0.24, 4.843, 24.176], [1.989, 10.416, 25.989], [1.716, 1.002, 21.528], [5.486, 2.359, 25.934], [2.033, 3.365, 22.375], [3.535, 7.384, 21.909], [1.991, 5.166, 25.99], [3.739, 1.065, 25.563], [8.986, 2.359, 25.934], [3.739, 4.842, 24.175], [5.486, 7.608, 25.937], [8.989, 3.73, 24.463], [8.67, 3.271, 18.381], [7.239, 1.065, 25.562], [3.738, 10.092, 24.175], [9.186, 0.956, 21.851], [8.942, 3.517, 22.314], [5.488, 8.98, 24.464], [5.53, 9.939, 20.606], [7.234, 2.318, 23.978], [7.098, 3.282, 20.443], [3.984, 1.684, 18.458], [8.99, 5.167, 25.989], [8.94, 8.746, 22.281], [7.239, 4.844, 24.173], [5.527, 8.475, 22.313], [2.432, 10.094, 13.648], [6.266, 2.622, 14.407], [7.231, 0.56, 20.29], [9.087, 8.773, 18.599], [5.105, 10.291, 18.471], [4.569, 1.928, 14.076], [6.229, 6.441, 14.688], [3.21, 0.878, 14.862], [7.685, 2.193, 15.75], [1.832, 6.572, 15.395], [1.733, 2.022, 14.381], [5.486, 4.508, 20.458], [4.132, 3.227, 20.042], [2.27, 6.109, 18.472], [6.763, 3.602, 13.12], [7.85, 6.552, 15.126], [8.38, 7.18, 10.94], [3.762, 8.68, 20.416], [2.574, 4.426, 16.113], [1.367, 5.67, 17.106], [5.689, 2.383, 17.897], [6.834, 0.847, 13.638], [0.43, 4.189, 17.581], [6.929, 5.57, 21.25], [7.854, 9.871, 13.397], [1.77, 2.182, 18.629], [3.793, 0.751, 20.311], [4.451, 5.884, 20.896], [3.753, 5.275, 13.758], [3.962, 9.208, 17.355], [0.006, 2.413, 18.427]]}, "run_times": ["melt and quench of 2 cells with the learned potential PET-MAD, 64 runs (175 atoms): 2,221 to 6,387 s each on 4 vCPUs (AMD EPYC, Intel Xeon).", "r²SCAN relaxation, 128 runs (175 atoms): 112 to 1,471 s each on 16 vCPUs (AMD EPYC, Intel Xeon).", "HSE06 single point, 4 runs (175 atoms): 628 to 1,194 s each on 16 vCPUs (AMD EPYC, Intel Xeon)."]}